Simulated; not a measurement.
{"formula": "La2PdGa10", "space_group": "I4/mmm", "property": "electric field gradients and quadrupole couplings", "method": {"name": "r²SCAN", "program": "our DFT code", "known_error": "In our tests on 74 crystals, 83 quadrupole couplings of various elements lay typically 10% from the measured ones, and within 25% four times in five, though small ones can be far off."}, "notes": ["The gradients are for atoms at rest. Vzz is the tensor's principal value of largest size. A coupling is the size of eQVzz/h, for the isotope's tabulated quadrupole moment Q (Stone, IAEA, INDC(NDS)-0833, 2021). A site's number counts its element's sites in the structure's order.", "The gradient at Pd is what is left of large parts that cancel. In our repeats of gradients over 0.3 × 10²¹ V/m² that passed our other checks, our DFT code's and VASP's sizes differed by over a quarter at 3 of 36 sites of Pd and 12 of 55 of Pt."], "caution": "Some of these results are doubtful; see the notes after them.", "structure": {"cell": {"a": 4.416, "c": 26.056}, "sites": [["La", "4e", 0, 0, 0.1448], ["Pd", "2a", 0, 0, 0], ["Ga", "4d", 0, 0.5, 0.25], ["Ga", "4e", 0, 0, 0.3025], ["Ga", "4e", 0, 0, 0.3961], ["Ga", "8g", 0, 0.5, 0.0509]], "relaxed_in": "r²SCAN", "starting_structure": "a calculated one, made by putting other elements into a structure from the Materials Project or the Crystallography Open Database and relaxing it with the learned potential PET-OMat"}, "values": {"sites": {"La": {"Vzz_1e21_V_per_m2": 3.03, "asymmetry": 0.0, "isotope": "139La", "quadrupole_coupling_size_MHz": 15.1, "highest_NQR_line_MHz": 3.24}, "Pd": {"Vzz_1e21_V_per_m2": 0.63, "asymmetry": 0.0, "isotope": "105Pd", "quadrupole_coupling_size_MHz": 10.0, "highest_NQR_line_MHz": 3.01}, "Ga1": {"Vzz_1e21_V_per_m2": -6.18, "asymmetry": 0.0, "Vzz_axis": "along c", "isotope": "69Ga", "quadrupole_coupling_size_MHz": 25.5, "highest_NQR_line_MHz": 12.8}, "Ga2": {"Vzz_1e21_V_per_m2": -1.5, "asymmetry": 0.0, "Vzz_axis": "along c (towards a neighbouring Ga)", "isotope": "69Ga", "quadrupole_coupling_size_MHz": 6.2, "highest_NQR_line_MHz": 3.1}, "Ga3": {"Vzz_1e21_V_per_m2": -1.33, "asymmetry": 0.0, "Vzz_axis": "along c (towards a neighbouring Ga)", "isotope": "69Ga", "quadrupole_coupling_size_MHz": 5.49, "highest_NQR_line_MHz": 2.74}, "Ga4": {"Vzz_1e21_V_per_m2": 7.08, "asymmetry": 0.13, "Vzz_axis": "at right angles to c", "isotope": "69Ga", "quadrupole_coupling_size_MHz": 29.3, "highest_NQR_line_MHz": 14.7}}}, "ground_state": {"method": "r²SCAN", "program": "our DFT code", "energy_above_hull_meV_per_atom": 0, "magnetic_order": "none"}, "notes_on_the_results": {"notes": ["By Löwdin's projections, Ga1's p orbital along the axis of Vzz holds 0.77 electrons, and the two across it 0.62 each on average; Ga2's p orbital along the axis of Vzz holds 0.75 electrons, and the two across it 0.76 each on average; Ga4's p orbital along the axis of Vzz holds 0.57 electrons, and the two across it 0.75 each on average. These counts move charge from anions to cations, so they compare only between sites with like neighbours, and to about 0.03 electron. In our tests an imbalance of under 0.2 electron followed the gradient poorly.", "At La and Pd, a coarser mesh of k-points may change the gradient by up to a quarter, or by 0.04 × 10²¹ V/m² where it is small."]}, "run_times": {"this_property": ["Our DFT code, r²SCAN single point with electric field gradients (13 atoms, 800 k-points): 14 s on 16 vCPUs (AMD EPYC).", "Our DFT code, r²SCAN single point with electric field gradients (13 atoms, 400 k-points): 29 s on 4 vCPUs (AMD EPYC).", "Our DFT code, r²SCAN single point (13 atoms, 400 k-points): 66 s on 4 vCPUs (AMD EPYC).", "Together these used 10 vCPU-minutes."]}}